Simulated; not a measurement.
{"formula": "Yb3SnO", "space_group": "Pm-3m", "property": "plasma frequency and Fermi velocity", "method": {"name": "r²SCAN", "program": "The DFT code and BoltzTraP2 26.3.1", "known_error": "In our tests on 28 metals, its plasma frequencies missed the measured ones by 13% in the median and were mostly too high, most of all in the magnets Fe and FeSn, at 1.7 and 2.6 times the measured."}, "notes": ["BoltzTraP2 interpolated the bands from 489 irreducible k-points. The sums over the Fermi surface are at 300 K, without spin–orbit coupling. The plasma frequency is Drude's, unscreened. All electrons are taken to have one mean free path λ, which isn't calculated. Correlations that make electrons heavier are left out.", "The remaining notes are on the crystal's structure and ground state.", "r²SCAN binds trivalent Yb too weakly, by about 0.6 eV for each Yb atom beyond its usual error, and divalent YbCl₂ by 0.4, in our tests against measurement."], "caution": "Some of these results are doubtful; see the notes after them.", "values": {"plasma_frequency_eV": 1.07, "rms_fermi_velocity_1e5_m_per_s": 1.91, "resistivity_times_mean_free_path_1e-16_ohm_m2": 114}, "structure": {"cell": {"a": 4.758}, "sites": [["Yb", "3c", 0, 0.5, 0.5], ["Sn", "1a", 0, 0, 0], ["O", "1b", 0.5, 0.5, 0.5]], "relaxed_in": "r²SCAN", "starting_structure": "a measured one from the Crystallography Open Database"}, "ground_state": {"method": "r²SCAN", "program": "dft", "energy_above_hull_meV_per_atom": 0, "magnetic_order": "none"}, "notes_on_the_results": {"notes": ["On their own k-mesh, these sums have 0.26 states per eV and atom at the Fermi level.", "r²SCAN puts ytterbium's filled 4f states too high, so the real crystal may be a semiconductor, with no Fermi surface.", "The remaining notes are on the crystal's structure and ground state.", "r²SCAN puts ytterbium's filled 4f states too high, which often closes a gap. In that functional the crystal's electrons nearly fill whole bands, so the real one may well be a semiconductor.", "Spin–orbit coupling takes the ground state's density of states at the Fermi level from 0.39 to 8.24 per eV per atom. So large a change may come from a sharp peak, and is then unreliable."]}, "run_times": {"this_property": ["r²SCAN single point with band energies, 6 runs (5 atoms, 500 k-points): from 14 s (bands at 40 k-points) to 35 s (bands at 320 k-points) on 4 vCPUs (AMD EPYC), summing to 2.3 min.", "r²SCAN single point with band energies (5 atoms, 500 k-points, bands at 489 k-points): 12 s on 16 vCPUs (AMD EPYC).", "BoltzTraP2, band interpolation and Boltzmann transport, 4 runs (5 atoms, 26 bands): from 10 s (40 irreducible k-points) to 20 s (489 irreducible k-points) on 4 vCPUs (AMD EPYC), summing to 55 s.", "Together these used 16 vCPU-minutes."]}}